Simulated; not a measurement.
{"series": "Co(0001) | one sheet of graphene | another conductor", "what_changes": "that conductor, and with it the match of the lattices", "about": "These values are gathered from the members' own records, and the series may have further members that aren't given here. A pair of members is compared in the methods that have both. The methods disagree on it if two put it in opposite orders, each by more than any stated margin, and it's otherwise too close to tell if one is within that margin. Signs are counted likewise. A percentage is null where the mean size is within the margin. Agreement between methods doesn't show that they're right.", "quantities": [{"quantity": "the specific resistance at 300 K, in fΩ m²", "methods_and_checks": ["Landauer transmission at zero bias between perfect leads, by plane-wave DFT, with every method on one structure. The value is 1/G − (1/G₁ + 1/G₂)/2, where G₁ and G₂ are the ballistic conductances of the two leads alone. In a magnet each spin's resistance is found alone, and the two are combined in parallel. This method missed its lab check. On sharp joins of 27 pairs of elemental metals, the main method differed from the resistances measured in cold, mostly sputtered multilayers by a factor of 1.8 on average, with 16 too high, and several off by over threefold. A magnet counted by a quarter of the sum of its two spins' resistances. Without the 4 pairs that mix most in those samples the mean factor was 1.6. Where two pairs' measurements differ by over 75%, it ordered them rightly 83% of the time. Through a layer of h-BN it was many orders of magnitude under the one measurement, whose transferred sheet may not have been in clean contact. We found no usable measurement for a conducting liner, a residue or a compound's join."], "members": [{"member": "Cu(111)"}, {"member": "Co(0001)"}, {"member": "Ru(0001)"}]}, {"quantity": "the work of adhesion (the least, where several interfaces were parted), in J/m²", "methods_and_checks": ["Plane-wave DFT, at 0 K, with the other methods as single points. Works of adhesion missed our lab check, on 12 similar pairs, nearly all with Cu. Clean cells at 0 K differed from the measurements, most of which were made hot, by 99% of their size on average (10 too high)."], "members": [{"member": "Cu(111)"}, {"member": "Co(0001)"}, {"member": "Ru(0001)"}]}]}